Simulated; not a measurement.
{"formula": "Y6TeSe5", "space_group": "C2/m", "property": "relaxed structure and formation energy", "method": {"name": "r²SCAN+rVV10", "program": "dft"}, "notes": ["A learned potential took the relaxation's first steps, and DFT finished it. No distortion of lower symmetry was looked for, except any that an order of spins or orbitals brings, so the crystal may be unstable against one.", "The values with spin–orbit coupling rest on a further run, with no atom moved. All the others leave it out.", "The hull is built from a list of measured and predicted phases of these elements, in the same method. Most of those were relaxed by a learned potential and then loosely by DFT, which in a few left the potential's cell as it was.", "In our tests the cohesive energies of 22 transition metals missed by 0.4 eV per atom on average, and a compound carries its elements' errors in proportion.", "The states at the Fermi level are averaged over about 0.1 eV.", "A label such as Y1 counts that element's sites, in the structure's order.", "The formation energy is relative to hcp Y (ferromagnetic in r²SCAN+rVV10, unlike the real metal; the moments lower that metal by about 40 meV per Y atom), trigonal Te and trigonal Se.", "Our list of phases has no other structure of this formula, so none was compared."], "values": {"formation_energy_eV_per_atom": -1.949, "energy_above_hull_meV_per_atom": 28, "cohesive_energy_eV_per_atom": 5.46, "band_gap_eV": 0.0, "states_at_fermi_level_per_eV_per_atom": 0.42, "unenhanced_sommerfeld_coefficient_mJ_per_K2_per_mol_of_atoms": 0.98, "density_g_per_cm3": 5.95, "volume_Å3_per_atom": 24.56, "magnetic_order": "none", "formation_energy_with_spin_orbit_eV_per_atom": -1.947, "band_gap_with_spin_orbit_eV": 0.0, "states_at_fermi_level_with_spin_orbit_per_eV_per_atom": 0.42, "dimensions_of_bonding": 3, "is_polar": false, "nearest_neighbours_Å": {"Y–Se": 2.77, "Y–Te": 3.05}, "neighbours": {"Y1": "5 Se (1 at 2.77, 2 at 2.84 and 2 at 2.93 Å) and 1 Te at 3.05 Å [YSe₅Te octahedron]", "Y2": "5 Se at 2.81 to 2.96 Å and 1 Te at 3.07 Å [YSe₅Te octahedron, angles 86 to 96°]", "Te": "6 Y (2 at 3.05 and 4 at 3.07 Å)", "Se1": "6 Y (2 at 2.77 and 4 at 2.87 Å)", "Se2": "6 Y (2 at 2.93, 2 at 2.94 and 2 at 2.96 Å)", "Se3": "6 Y (2 at 2.81, 2 at 2.84 and 2 at 2.88 Å)"}, "shortest_distances_of_other_pairs_Å": {"Y–Y": 3.82}, "lowest_mixture_of_other_formulas": [{"formula": "YSe", "space_group": "Fm-3m", "share_of_atoms": 0.667, "formation_energy_eV_per_atom": -2.041, "structure_is_from": "the Materials Project"}, {"formula": "Y2TeSe", "space_group": "P6_3/mmc", "share_of_atoms": 0.333, "formation_energy_eV_per_atom": -1.85, "structure_is_by_analogy": true}], "energy_above_that_mixture_meV_per_atom": 28}, "structure": {"cell": {"a": 7.129, "b": 12.326, "c": 7.12, "beta": 109.57}, "sites": [["Y", "4i", 0.2608, 0, 0.7371], ["Y", "8j", 0.2361, 0.3264, 0.7287], ["Te", "2a", 0, 0, 0], ["Se", "2d", 0, 0.5, 0.5], ["Se", "4g", 0, 0.3316, 0], ["Se", "4h", 0, 0.1591, 0.5]], "relaxed_in": "r²SCAN+rVV10", "before_relaxation": {"source": "a calculated one from the Alexandria database", "space_group": "C2/m", "cell": {"a": 7.162, "b": 12.427, "c": 7.172, "beta": 109.61}, "sites": [["Y", "4i", 0.2619, 0, 0.7389], ["Y", "8j", 0.2365, 0.3257, 0.7294], ["Te", "2a", 0, 0, 0], ["Se", "2d", 0, 0.5, 0.5], ["Se", "4g", 0, 0.3316, 0], ["Se", "4h", 0, 0.1585, 0.5]]}}, "notes_on_the_results": {"notes": ["Through its 1 Te and 5 Se, each Y shares edges with 12 Y, and corners with 6 Y (Y–Se/Te–Y 173 to 180°).", "The relaxed crystal is itself among the listed phases, one from Alexandria.", "No lower state came from starting with parallel spins."], "on_the_method": {"known_error": "On compounds with a large volume per atom in our tests, it missed measured formation enthalpies by 0.06 eV per atom and volumes by 1.7% on average. Its competing phases and elements may have used any of our builds. Put on one zero, their energies agreed within 0.13 meV per atom in nine of ten, but about one magnetic run in fifty ended in another state."}}, "run_times": {"relaxation_and_ground_state": ["The learned potential PET-MAD, first guess at the structure, which DFT may not use (12 atoms): 14 s on 4 vCPUs (AMD EPYC).", "r²SCAN+rVV10 single point (12 atoms, 32 k-points, spin-polarised): 23 s on 4 vCPUs (AMD EPYC).", "r²SCAN+rVV10 single point, 4 runs (12 atoms): from 8 s (5×5×5 k-mesh, light settings) to 17 s (288 k-points) on 16 vCPUs (AMD EPYC), summing to 46 s.", "r²SCAN+rVV10 relaxation (12 atoms, 135 k-points, 6 steps): 19 s on 16 vCPUs (AMD EPYC).", "r²SCAN+rVV10 single point with band energies (12 atoms, 180 k-points, bands at 241 k-points): 21 s on 16 vCPUs (AMD EPYC).", "r²SCAN+rVV10 single point with density of states (12 atoms, 4×4×4 k-mesh, 8×8×8 k-mesh for the density of states): 15 s on 16 vCPUs (AMD EPYC).", "r²SCAN+rVV10+SOC single point with density of states (12 atoms, 4×4×4 k-mesh, 8×8×8 k-mesh for the density of states): 51 s on 16 vCPUs (AMD EPYC).", "Together these used 43 vCPU-minutes."]}}